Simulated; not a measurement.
{"formula": "V2C", "space_group": "Pbcn", "property": "electron–phonon coupling and superconductivity", "method": {"name": "Harmonic phonons and their coupling to the electrons by linear response in r²SCAN, without spin–orbit coupling, and then the isotropic Eliashberg equations, with an assumed μ* of 0.13, the conventional value (arXiv:cond-mat/9604124), which we take at the phonons' root mean square energy", "program": "dft", "known_error": "In our tests on 39 superconductors it gave 0.3 to 5.5 times the measured transition temperature, and typically 1.3 times, on 20 its λ was typically 1.5 times the value inferred from experiment, and a few metals that hardly superconduct, or don't, got transitions of up to 12 K."}, "notes": ["The mesh of phonons stands for a supercell 11 Å wide. The electrons' smearing of 0.4 eV, with which the phonons were calculated, can hide a weak charge-density wave. For the sums over the Fermi surface, the phonons and their coupling were interpolated onto a much denser mesh.", "A transition temperature of zero means that none was found down to 0.1 K.", "The remaining notes are on the crystal's structure and ground state.", "A real form can lie above another if it is made at high pressure or temperature. DFT can also misrank two forms, as r²SCAN puts rutile above anatase, and hcp Co above bcc."], "caution": "The crystal's structure or ground state is in some doubt; see the notes after the results.", "structure": {"cell": {"a": 4.511, "b": 5.738, "c": 5.002}, "sites": [["V", "8d", 0.2427, 0.1169, 0.0758], ["C", "4c", 0, 0.3746, 0.25]], "relaxed_in": "r²SCAN", "starting_structure": "a measured one from the Crystallography Open Database"}, "values": {"electron_phonon_coupling_lambda": 0.31, "lambda_by_the_element_that_moves": {"V": 0.26, "C": 0.04}, "three_lowest_branches_share_of_lambda_percent": 23, "most_strongly_coupled_share_of_the_zone_that_gives_half_of_lambda_percent": 42, "superconducting_temperature_K": 0.0, "superconducting_temperature_at_other_mu_star_K": {"0.10": 0.18, "0.16": 0}, "superconducting_temperature_anisotropic_K": 0.0, "sommerfeld_coefficient_with_phonon_enhancement_mJ_per_K2_per_mol_of_formula_units": 4.3, "states_of_both_spins_at_fermi_level_per_eV_per_atom": 0.46, "plasma_energy_eV": 2.5, "root_mean_square_fermi_speed_1e6_m_per_s": 0.24, "coupling_weighted_logarithmic_mean_phonon_energy_meV": 29, "coupling_weighted_root_mean_square_phonon_energy_meV": 39, "lambda_times_mean_square_phonon_energy_meV2": 460, "phonon_energy_below_which_half_of_lambda_lies_meV": 28, "highest_phonon_energy_meV": 92}, "measured": ["Measured on VC0.5 (alloy, orthorhombic, Pbcn): Sommerfeld coefficient 1.51 mJ/(K²·mol of atoms)."], "ground_state": {"method": "r²SCAN", "program": "dft", "energy_above_hull_meV_per_atom": 9, "magnetic_order": "none"}, "notes_on_the_results": {"notes": ["With an eighth of the points on the mesh for the Fermi surface, λ comes out 5% lower. The full mesh's density of states is within 3% of the converged one. The phonons' own mesh wasn't refined. At q = (0, 0.5, 0), q = (0, 0.5, 0.5), q = (0.5, 0, 0), q = (0.5, 0, 0.5), q = (0.5, 0.5, 0) and q = (0.5, 0.5, 0.5) in the reciprocal axes of the cell that is given, where a distortion would double the primitive cell, the phonons are merely interpolated, so an instability there could be missed.", "The remaining notes are on the crystal's structure and ground state.", "The crystal lies 9 meV per atom above another structure of this formula, one built by analogy with a form of Nb₂C, in space group Pnma."]}, "run_times": {"this_property": ["r²SCAN single point, 2 runs (12 atoms): 7 s (72 k-points) and 17 s (672 k-points) on 4 vCPUs (AMD EPYC).", "r²SCAN relaxation (12 atoms, 300 k-points, 3 steps): 8 s on 16 vCPUs (AMD EPYC).", "r²SCAN DFPT electron–phonon coupling with its ground state, Boltzmann resistivity and Eliashberg equations (12 atoms, 324 k-points, 12-point q-mesh, 6,144-point fine k- and q-mesh): 7.1 h on 60 vCPUs (Intel Xeon).", "Together these used 424 vCPU-hours."]}}